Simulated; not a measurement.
{"formula": "YAl3", "space_group": "R-3m", "property": "Bader charges", "method": {"name": "r²SCAN, with Bader's analysis of the density", "program": "our DFT code", "known_error": "In our tests on over 100 crystals, our DFT code's and VASP's mean charges of an element differed by 0.01 e in the median, and by about 0.3 e at most, in perchlorates, where our DFT code's match a calculation with all the electrons."}, "notes": ["Sites are numbered by element in the order of the structure's list, and are given only where an element's atoms differ by 0.05 e or more.", "A Bader charge is not an oxidation state: in a salt it's usually smaller, and in an alloy it also counts how the atoms share the space.", "Our own script averages the atoms' charges, and gives any maximum of the density on a bond between two like atoms of a non-metal or metalloid to those atoms.", "Electrons between the atoms, as in an electride, count as an atom's unless the density has a maximum there.", "The remaining notes are on the crystal's structure and ground state.", "A real form can lie above another if it is made at high pressure or temperature. DFT can also misrank two forms, as r²SCAN puts rutile above anatase, and hcp Co above bcc."], "caution": "The crystal's structure or ground state is in some doubt; see the notes after the results.", "values": {"mean_charges_e": {"Y": 1.37, "Al": -0.46}, "charges_of_unlike_sites_e": {"Al1": -0.38, "Al2": -0.5}, "mean_basin_volumes_Å3": {"Y": 16.2, "Al": 20.5}}, "structure": {"cell": {"a": 6.199, "c": 20.994}, "sites": [["Y", "3a", 0, 0, 0], ["Y", "6c", 0, 0, 0.2173], ["Al", "9e", 0.5, 0, 0], ["Al", "18h", 0.1448, 0.8552, 0.5566]], "relaxed_in": "r²SCAN", "starting_structure": "a calculated one from the Materials Project"}, "ground_state": {"method": "r²SCAN", "program": "our DFT code", "energy_above_hull_meV_per_atom": 8, "magnetic_order": "none"}, "notes_on_the_results": {"notes": ["The remaining notes are on the crystal's structure and ground state.", "The crystal lies 8 meV per atom above another structure of this formula, one from the Materials Project in space group P6_3/mmc."]}, "run_times": {"this_property": ["Our DFT code, r²SCAN single point with Bader charges (12 atoms, 448 k-points): 16 s on 4 vCPUs (AMD EPYC)."]}}